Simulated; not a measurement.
{"material": "amorphous SiO₂/largely crystalline HfO₂ with an oxide layer of 50% Ce and 50% Mg", "family": "dipole layers between amorphous silica and largely crystalline hafnia", "design": {"dopant": "Ce", "codopant": "Mg", "share": 50}, "added_cations_1e14_per_cm2": {"Ce": 3.63, "Mg": 3.63}, "method": "Learned potentials made this structure. NEP89 quenched the two films, and PET-MAD relaxed them, and then, with every mass set to 25 u, melted the middle of the stack at 5000 K, held it at 3200 K for 4.5 ps, cooled it to 1400 K in 9 ps and then to 100 K, and relaxed it. r²SCAN at 500 eV (PAW, Γ point, dipole correction) then relaxed it for up to 12 steps, towards 0.12 eV/Å. Atoms tagged 0 stayed where the potentials put them, and those tagged 2 moved as one body. The undoped stacks' and crystalline oxides' values were calculated beforehand in the DFT code, with the same PAW files. A threshold shift is the vacuum step of a blank, which is the same stack with a layer of HfO₂, less this stack's.", "check_against_measurements": "This method missed its check: for six elements, differences between mean shifts were 0.32 V off, where 0.25 was allowed and predicting no change gives 0.44. That supports a large change's direction, and not its size. The other quantities are unchecked. No measured shift was compared for Ce.", "limits": "There is no silicon channel, gate metal or fixed charge, and the layer was put at the interface by hand. The potentials have no explicit long-range electrostatics. PET-MAD's energies favour large dipoles more than r²SCAN's do, so it probably exaggerates differences between layers. The slab's free faces can set its gap. The melt's height is fixed by an assumed volume for each oxide, which the added thickness mostly repeats.", "note": "This is one small glass. Its step scatters from glass to glass by 0.6 to 1.2 V, depending on the layer, so only the mean of many is a prediction. A state's shares are as the DFT code divides it among the atoms, and another division would give other shares.", "zero_of_the_shifts": "The blank only adds HfO₂ to HfO₂, which should shift nothing, yet its vacuum step lies 0.26 ± 0.05 V from that of the stack with no layer, for an unknown cause. So the zero of these shifts is unsure by about that much, and those from the blank were mostly more negative than the measured ones.", "threshold_shift_of_all_cells_V": {"mean": -0.422, "standard_error": 0.064, "cells": 125, "mean_from_the_stack_with_no_layer": -0.147}, "r2SCAN": {"vacuum_step_hafnia_less_silica_eV": -1.072, "slab_gap_eV": 1.529, "highest_filled_state_shares": {"O": 0.95, "Si": 0.0, "Hf": 0.04, "Mg": 0.0, "Ce": 0.01}, "lowest_empty_state_shares": {"O": 0.04, "Si": 0.0, "Hf": 0.0, "Mg": 0.0, "Ce": 0.96}, "threshold_shift_V": -0.824, "largest_force_left_eV_per_angstrom": 0.153, "dopants": {"Ce": {"effective_coordination_number": 5.62, "oxygen_bond_angstrom": 2.278, "share_of_its_oxygens_on_Si": 0.37, "share_of_its_oxygens_on_Hf": 0.63}, "Mg": {"effective_coordination_number": 3.93, "oxygen_bond_angstrom": 2.007, "share_of_its_oxygens_on_Si": 0.71, "share_of_its_oxygens_on_Hf": 0.36}}, "Si_O_Si_bridges": 40, "oxygens_on_one_Si": 16, "O_O_bonds": 0}, "structure_from_the_learned_potentials": {"cell_angstrom": [10.5, 10.5, 29.0], "elements": "O O O O Si Si O Si Si Si Si O O Si O O O O Si O O O Si O O O Si Si O Si Si Si Si O O O O Si O O O Si O Si O O O O Si O O O O O O Si Si O Si O O O O O Si O O O O Si O O Hf O O O O O O O O O O O O O O Hf O Hf O Hf O O Hf O O O O O Hf Hf O Hf O O O O O Hf O Hf Hf Hf O Hf O Hf O Hf O O O O O O Hf Hf Hf O Hf O O O Hf Hf Hf O O O O Hf Hf O O O Mg O O O O Ce Ce Ce Mg O O O O O Mg Mg Ce O", "tags": "11100110101111110100100100100100010101110111101110000011010011101010010111211112112221122211221212112121222222211222121212121112221211212112111211111111111111111111", "positions_angstrom": [[1.05, 3.754, 11.069], [9.96, 4.039, 15.389], [2.949, 5.1, 12.232], [1.158, 9.436, 7.354], [10.282, 9.322, 8.161], [8.507, 9.0, 13.215], [4.468, 0.192, 15.273], [3.871, 9.848, 6.668], [2.188, 3.686, 12.278], [7.702, 5.45, 6.62], [4.147, 0.082, 9.56], [3.896, 7.0, 10.788], [1.188, 6.327, 10.712], [0.75, 4.558, 14.601], [8.986, 7.581, 13.859], [8.621, 5.621, 12.074], [6.388, 6.367, 6.421], [6.983, 1.939, 15.504], [8.786, 3.986, 9.013], [4.925, 8.612, 6.498], [10.225, 4.665, 9.143], [4.45, 1.598, 8.99], [5.206, 7.167, 7.182], [6.065, 1.012, 12.53], [5.641, 7.363, 8.746], [8.546, 9.056, 5.58], [5.953, 7.514, 16.657], [4.771, 2.083, 7.477], [7.656, 3.997, 5.886], [1.096, 4.914, 9.884], [1.164, 9.407, 5.742], [3.706, 4.853, 8.077], [9.131, 0.048, 5.984], [4.753, 4.949, 9.306], [3.899, 6.18, 7.141], [8.094, 3.723, 10.442], [9.299, 10.493, 7.613], [7.334, 4.933, 11.441], [5.442, 9.998, 10.374], [8.496, 10.191, 14.266], [9.624, 7.906, 7.7], [10.104, 10.295, 11.041], [6.483, 8.61, 15.613], [5.928, 10.007, 11.966], [9.807, 9.062, 12.105], [0.422, 7.996, 5.334], [2.988, 0.051, 10.683], [6.544, 6.154, 10.74], [5.182, 6.39, 9.96], [3.931, 3.467, 7.245], [6.352, 2.299, 7.344], [4.395, 0.877, 6.434], [0.125, 0.099, 5.277], [2.744, 9.601, 5.484], [1.147, 3.83, 18.15], [2.386, 0.808, 11.948], [9.46, 7.758, 6.064], [8.952, 0.824, 10.784], [7.792, 2.586, 6.691], [8.871, 6.288, 5.844], [0.197, 2.083, 19.541], [8.474, 2.881, 13.295], [3.16, 8.55, 14.981], [8.246, 1.367, 5.701], [3.903, 9.695, 14.124], [8.867, 2.793, 7.902], [2.994, 2.332, 11.955], [2.251, 5.004, 8.776], [7.91, 5.144, 8.226], [2.582, 6.618, 11.682], [3.472, 9.816, 8.256], [0.094, 9.462, 9.727], [6.574, 2.651, 13.586], [7.055, 0.644, 18.437], [1.478, 9.485, 23.72], [2.368, 1.546, 16.528], [8.69, 9.128, 17.46], [5.119, 6.398, 15.846], [5.563, 5.803, 19.627], [6.72, 5.987, 23.723], [5.894, 9.38, 20.129], [2.943, 6.105, 20.057], [1.792, 7.735, 21.904], [9.536, 9.49, 23.671], [9.532, 5.994, 23.678], [1.859, 5.349, 15.492], [4.89, 8.26, 17.695], [5.573, 0.737, 23.292], [4.323, 4.244, 21.71], [8.165, 5.99, 22.201], [1.239, 0.028, 18.43], [4.823, 7.839, 19.682], [4.323, 0.737, 21.705], [7.048, 4.239, 21.907], [9.078, 7.184, 18.191], [7.047, 0.738, 21.907], [0.388, 6.027, 19.204], [4.279, 5.997, 23.668], [10.364, 6.67, 16.726], [1.549, 3.375, 13.753], [5.577, 4.239, 23.295], [5.52, 0.842, 19.625], [7.047, 7.739, 21.91], [7.112, 4.375, 19.293], [1.796, 0.737, 21.903], [9.575, 0.739, 21.717], [9.534, 2.488, 23.672], [6.722, 9.489, 23.723], [1.793, 4.241, 21.898], [2.911, 9.486, 22.187], [4.28, 9.49, 23.66], [4.068, 4.366, 19.562], [1.98, 1.923, 18.462], [0.33, 0.737, 23.298], [9.574, 4.241, 21.718], [5.572, 7.738, 23.296], [8.292, 2.882, 20.08], [0.331, 4.238, 23.299], [0.906, 9.403, 15.931], [0.328, 7.736, 23.302], [9.144, 1.491, 17.005], [1.477, 5.984, 23.721], [2.179, 7.575, 17.832], [1.477, 2.491, 23.714], [2.771, 0.28, 13.438], [8.354, 5.874, 20.011], [5.288, 4.482, 16.023], [2.913, 5.989, 22.19], [8.163, 9.489, 22.199], [4.28, 2.49, 23.659], [10.081, 4.022, 19.598], [6.721, 2.488, 23.719], [2.936, 2.735, 20.066], [7.171, 4.528, 15.032], [8.165, 2.488, 22.198], [1.406, 7.785, 19.676], [2.912, 2.49, 22.185], [10.119, 8.581, 19.371], [4.663, 3.24, 14.617], [9.575, 7.736, 21.717], [8.879, 4.362, 18.024], [1.686, 5.614, 17.467], [8.341, 3.266, 16.337], [4.322, 7.737, 21.707], [7.176, 6.847, 17.534], [3.047, 8.976, 20.006], [3.329, 1.856, 14.894], [5.59, 2.977, 19.737], [0.206, 5.688, 13.597], [1.922, 7.639, 12.695], [6.522, 3.807, 17.43], [0.914, 7.786, 14.892], [7.413, 10.436, 16.182], [9.502, 0.332, 18.8], [10.149, 6.914, 12.11], [4.785, 9.234, 12.866], [6.248, 4.146, 12.282], [3.935, 0.752, 18.49], [0.779, 0.754, 11.747], [3.672, 4.618, 17.58], [9.28, 2.449, 11.683], [8.634, 5.494, 14.059], [2.893, 9.8, 17.023], [7.239, 9.068, 12.182]]}, "structure_after_r2SCAN": {"cell_angstrom": [10.5, 10.5, 29.0], "elements": "O O O O Si Si O Si Si Si Si O O Si O O O O Si O O O Si O O O Si Si O Si Si Si Si O O O O Si O O O Si O Si O O O O Si O O O O O O Si Si O Si O O O O O Si O O O O Si O O Hf O O O O O O O O O O O O O O Hf O Hf O Hf O O Hf O O O O O Hf Hf O Hf O O O O O Hf O Hf Hf Hf O Hf O Hf O Hf O O O O O O Hf Hf Hf O Hf O O O Hf Hf Hf O O O O Hf Hf O O O Mg O O O O Ce Ce Ce Mg O O O O O Mg Mg Ce O", "tags": "11100110101111110100100100100100010101110111101110000011010011101010010111211112112221122211221212112121222222211222121212121112221211212112111211111111111111111111", "positions_angstrom": [[1.129, 3.731, 11.115], [10.282, 3.898, 15.516], [3.053, 5.08, 12.204], [1.158, 9.436, 7.354], [10.282, 9.322, 8.161], [8.702, 9.076, 13.226], [4.485, 0.2, 15.218], [3.871, 9.848, 6.668], [2.311, 3.658, 12.289], [7.702, 5.45, 6.62], [4.191, 0.074, 9.567], [3.926, 7.016, 10.789], [1.236, 6.292, 10.735], [1.014, 4.526, 14.717], [9.314, 7.717, 13.9], [8.732, 5.672, 12.065], [6.388, 6.367, 6.421], [7.343, 1.903, 15.593], [8.786, 3.986, 9.013], [4.925, 8.612, 6.498], [10.25, 4.604, 9.184], [4.45, 1.598, 8.99], [5.206, 7.167, 7.182], [6.233, 1.037, 12.615], [5.641, 7.363, 8.746], [8.546, 9.056, 5.58], [6.328, 7.535, 16.757], [4.771, 2.083, 7.477], [7.656, 3.997, 5.886], [1.125, 4.886, 9.911], [1.164, 9.407, 5.742], [3.706, 4.853, 8.077], [9.131, 0.048, 5.984], [4.764, 4.952, 9.299], [3.899, 6.18, 7.141], [8.107, 3.754, 10.454], [9.299, 10.493, 7.613], [7.416, 4.965, 11.49], [5.516, 10.072, 10.413], [8.769, 10.292, 14.251], [9.624, 7.906, 7.7], [10.144, 10.342, 10.987], [6.804, 8.673, 15.726], [6.042, 10.048, 12.007], [9.895, 9.114, 12.035], [0.422, 7.996, 5.334], [3.016, 0.01, 10.672], [6.546, 6.124, 10.779], [5.206, 6.385, 9.967], [3.931, 3.467, 7.245], [6.352, 2.299, 7.344], [4.395, 0.877, 6.434], [0.125, 0.099, 5.277], [2.744, 9.601, 5.484], [1.608, 3.89, 18.347], [2.418, 0.786, 11.925], [9.46, 7.758, 6.064], [8.977, 0.86, 10.742], [7.792, 2.586, 6.691], [8.871, 6.288, 5.844], [0.611, 2.105, 19.638], [8.713, 2.992, 13.262], [3.273, 8.503, 14.971], [8.246, 1.367, 5.701], [3.919, 9.688, 14.085], [8.867, 2.793, 7.902], [3.087, 2.29, 11.944], [2.251, 5.004, 8.776], [7.91, 5.144, 8.226], [2.629, 6.597, 11.686], [3.472, 9.816, 8.256], [0.147, 9.497, 9.7], [6.799, 2.628, 13.712], [7.463, 0.701, 18.574], [1.941, 9.527, 23.857], [2.656, 1.62, 16.656], [9.08, 9.131, 17.615], [5.523, 6.398, 15.939], [5.976, 5.83, 19.76], [7.183, 6.029, 23.86], [6.295, 9.416, 20.217], [3.36, 6.144, 20.19], [2.255, 7.777, 22.04], [9.998, 9.532, 23.808], [9.995, 6.036, 23.815], [2.113, 5.338, 15.588], [5.249, 8.25, 17.796], [6.036, 0.779, 23.429], [4.786, 4.286, 21.847], [8.628, 6.032, 22.338], [1.67, 0.033, 18.556], [5.226, 7.873, 19.799], [4.785, 0.779, 21.842], [7.511, 4.281, 22.044], [9.46, 7.199, 18.356], [7.51, 0.78, 22.044], [0.786, 6.072, 19.32], [4.741, 6.039, 23.805], [10.712, 6.69, 16.861], [1.823, 3.365, 13.831], [6.04, 4.281, 23.432], [5.905, 0.884, 19.723], [7.51, 7.781, 22.047], [7.522, 4.394, 19.448], [2.259, 0.779, 22.04], [10.038, 0.78, 21.854], [9.997, 2.53, 23.809], [7.184, 9.531, 23.86], [2.256, 4.283, 22.034], [3.373, 9.528, 22.324], [4.742, 9.532, 23.797], [4.472, 4.412, 19.698], [2.411, 1.931, 18.6], [0.793, 0.779, 23.435], [10.037, 4.283, 21.855], [6.035, 7.78, 23.433], [8.735, 2.918, 20.225], [0.794, 4.28, 23.436], [1.165, 9.421, 16.083], [0.791, 7.778, 23.438], [9.536, 1.484, 17.125], [1.94, 6.025, 23.858], [2.552, 7.607, 17.966], [1.94, 2.532, 23.851], [2.736, 0.184, 13.397], [8.78, 5.908, 20.136], [5.641, 4.486, 16.166], [3.376, 6.03, 22.327], [8.626, 9.531, 22.336], [4.743, 2.531, 23.796], [10.508, 4.062, 19.73], [7.184, 2.53, 23.856], [3.382, 2.755, 20.202], [7.487, 4.425, 15.159], [8.628, 2.53, 22.335], [1.816, 7.818, 19.829], [3.375, 2.532, 22.322], [10.527, 8.626, 19.512], [4.977, 3.215, 14.78], [10.038, 7.777, 21.854], [9.278, 4.367, 18.166], [2.084, 5.653, 17.576], [8.654, 3.243, 16.524], [4.785, 7.779, 21.844], [7.566, 6.89, 17.634], [3.463, 9.004, 20.142], [3.509, 1.941, 14.973], [6.006, 3.009, 19.877], [0.347, 5.561, 13.684], [1.931, 7.573, 12.724], [6.883, 3.826, 17.585], [1.01, 7.812, 15.009], [7.884, 10.417, 16.283], [9.918, 0.364, 18.942], [10.294, 6.924, 12.236], [4.86, 9.281, 12.853], [6.436, 4.174, 12.453], [4.341, 0.768, 18.542], [0.812, 0.835, 11.682], [4.072, 4.675, 17.702], [9.442, 2.449, 11.642], [8.91, 4.941, 13.906], [3.206, 9.798, 17.065], [7.349, 9.109, 12.289]]}, "run_times": ["melt and quench of 2 cells with the learned potential PET-MAD, 64 runs (164 atoms): 2,116 to 5,305 s each on 4 vCPUs (AMD EPYC, Intel Xeon).", "r²SCAN relaxation, 128 runs (164 atoms): 418 to 20,547 s each on 16 vCPUs (AMD EPYC, Intel Xeon).", "HSE06 single point, 4 runs (164 atoms): 503 to 865 s each on 16 vCPUs (AMD EPYC, Intel Xeon)."]}